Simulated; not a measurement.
{"formula": "La3MgSn12", "space_group": "P4/mmm", "property": "Bader charges", "method": {"name": "r²SCAN, with Bader's analysis of the density", "program": "our DFT code", "known_error": "In our tests on over 100 crystals, our DFT code's and VASP's mean charges of an element differed by 0.01 e in the median, and by about 0.3 e at most, in perchlorates, where our DFT code's match a calculation with all the electrons."}, "notes": ["Sites are numbered by element in the order of the structure's list, and are given only where an element's atoms differ by 0.05 e or more.", "A Bader charge is not an oxidation state: in a salt it's usually smaller, and in an alloy it also counts how the atoms share the space.", "Our own script averages the atoms' charges, and gives any maximum of the density on a bond between two like atoms of a non-metal or metalloid to those atoms.", "Electrons between the atoms, as in an electride, count as an atom's unless the density has a maximum there.", "The values leave out spin–orbit coupling.", "The remaining notes are on the crystal's structure and ground state.", "r²SCAN puts grey tin, the reference for Sn, about 0.1 eV per atom too far below white tin, the metal (against the real difference in Mehl et al., arXiv:2010.07168). So a metal's formation energy can be about 0.1 eV too high for each Sn atom, as our fit to measured intermetallics also finds, with a wide scatter. That changes its energy above the hull only where elemental Sn is a competing phase."], "structure": {"cell": {"a": 4.782, "c": 18.963}, "sites": [["La", "1a", 0, 0, 0], ["La", "2g", 0, 0, 0.2507], ["Mg", "1b", 0, 0, 0.5], ["Sn", "1c", 0.5, 0.5, 0], ["Sn", "1d", 0.5, 0.5, 0.5], ["Sn", "2h", 0.5, 0.5, 0.2547], ["Sn", "4i", 0, 0.5, 0.1267], ["Sn", "4i", 0, 0.5, 0.3844]], "relaxed_in": "r²SCAN", "starting_structure": "a calculated one from the Alexandria database"}, "values": {"mean_charges_e": {"La": 1.34, "Mg": 1.52, "Sn": -0.46}, "charges_of_unlike_sites_e": {"Sn1": -0.46, "Sn2": -0.32, "Sn3": -0.48, "Sn4": -0.45, "Sn5": -0.49}, "mean_basin_volumes_Å3": {"La": 23.1, "Mg": 8.0, "Sn": 29.7}}, "ground_state": {"method": "r²SCAN", "program": "our DFT code", "energy_above_hull_meV_per_atom": 56, "magnetic_order": "none"}, "run_times": {"this_property": ["Our DFT code, r²SCAN single point with Bader charges (16 atoms, 484 k-points): 38 s on 16 vCPUs (Intel Xeon)."]}}